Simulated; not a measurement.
{"material": "amorphous B₇₀Si₁₆Al₁₄ oxide", "nominal_atomic_percent": {"Al": 5.43, "B": 27.13, "O": 61.24, "Si": 6.2}, "how_its_cells_were_made": "The learned potential PET-MAD-S 1.6 cooled 6 melts of about 98 atoms (starting temperature 3200 to 3800 K) at 87 to 100 K/ps, with its pressure corrected to DFT's, to 45% of their starting temperature, and then to 300 K in a few ps. VASP, in r²SCAN+rVV10 without spin, then relaxed each glass's atoms and volume at 0 K. Springs kept the hot anions from pairing. So fast a quench leaves more disorder than a real glass has, and the composition may really crystallise or unmix.", "cells": 6, "density": {"method": "The volume that VASP's r²SCAN+rVV10 gave after the learned potential's quench.", "known_error": "It was 4% from the measured density (root mean square) in 45 oxide glasses and dense films.", "caution": "Some of these results are doubtful; see the notes after them.", "g_per_cm3": 2.02, "notes_on_the_results": {"caution": ["In cell 5, 11% of the volume lies over 2.2 Å from any atom, where another cell of this glass has 2%. Such holes can put the density, the conductivity and the dielectric constants far under a dense film's."]}}, "thermal_conductivity": {"method": "Calculated by the harmonic theory of Allen and Feldman, in r²SCAN+rVV10 without spin, by our plane-wave PAW DFT code. That relaxed each cell's atoms again at its volume, to 0.003 eV/Å, and found its force constants by perturbation theory, at 500 eV and Γ. They were interpolated to 4×4×4 wavevectors, with the long-ranged forces of the Born charges. A mode's diffusivity sums its couplings to the others by the heat flux, and we gave that sum's delta function a Gaussian's standard deviation of 1.9 to 2 meV, which is four spacings of the lower half of the modes. The modes have Bose–Einstein statistics, and the structure is frozen at every temperature. Anharmonicity, the long free paths of sound waves, any electrons' heat and a film's interfaces are left out.", "known_error": "It usually reads low, and it failed its check on films. For about 55 bulk oxide glasses at room temperature, it gave a median 0.8 of the measured value, and 0.65 to 1.1 for eight in ten. About a quarter of those were measured as diffusivities, which we multiplied by our own heat capacities. For 19 oxide and nitride films the median was 0.8 too, but that range was 0.5 to 1.6, and it predicted the changes between one laboratory's films no better than assuming none. In–Zn and In–Ga–Zn oxides read 0.45 to 0.75, and no oxide of Hf or Zr could be checked. Other temperatures are nearly unchecked, and the cold values can be much lower still, as Si₃N₄'s was at 100 K.", "numerical_tests": "In tests on three to fourteen oxide cells each, other k-points, a higher cutoff or HSE06 moved the value at 300 K by under 2%. Twice the atoms moved Al₂O₃'s by 2%, and SiO₂'s by −1 ± 8%. VASP's force constants, with our own sum, agreed within 3% in two cells.", "cautions": ["Some of these results are doubtful; see the notes after them."], "at_300_k_w_per_m_k": 0.665, "its_standard_error_over_the_cells": 0.01, "by_cell_at_300_k_w_per_m_k": {"1": 0.694, "2": 0.651, "3": 0.667, "4": 0.609, "5": 0.692, "6": 0.679}, "thermal_diffusivity_at_300_k_mm2_per_s": 0.391, "by_temperature_w_per_m_k": {"100 K": 0.327, "150 K": 0.441, "200 K": 0.531, "250 K": 0.605, "300 K": 0.665, "400 K": 0.76, "500 K": 0.829, "600 K": 0.879}, "notes_on_the_results": {"cautions": ["In cells 1 and 2, some interpolated modes away from Γ are imaginary, and are left out."]}}, "minimum_thermal_conductivity": {"method": "Cahill and Pohl's formula, for comparison, with the speeds of sound from Voigt's averages of VASP's r²SCAN+rVV10 elastic constants. For those a learned potential proposed how the ions follow a strain.", "known_error": "For about 75 oxides and nitrides, the value at 300 K was a median 1.0 times the measured one, and 0.7 to 1.6 for eight in ten. Such cells' Young's moduli average about a fifth under the measured ones, so the speeds are probably a tenth low.", "longitudinal_and_transverse_speeds_km_per_s": [4.51, 2.66], "at_300_k_w_per_m_k": 0.9, "at_high_temperature_w_per_m_k": 0.99}, "thermodynamics": {"method": "Our harmonic sums over the same r²SCAN+rVV10 modes of our DFT code, at constant volume.", "known_error": "They weren't checked against measurements. They leave out anharmonicity, expansion, the glass transition and the configurational entropy.", "heat_capacity_j_per_g_k": {"100 K": 0.324, "150 K": 0.477, "200 K": 0.614, "250 K": 0.736, "300 K": 0.843, "400 K": 1.01, "500 K": 1.14, "600 K": 1.23}, "vibrational_entropy_at_300_k_j_per_k_and_mole_of_atoms": 13.8, "zero_point_energy_mev_per_atom": 120.0}, "vibrations": {"method": "Our sums over the same harmonic r²SCAN+rVV10 modes and Allen–Feldman diffusivities of our DFT code, with the cells pooled. A participation ratio is 1 where all atoms share a mode's energy equally.", "known_error": "They weren't checked against measurements. In four cells of various glasses, VASP's wavenumbers agreed within about 5 cm⁻¹ (root mean square). So small a cell describes the lowest band poorly, and overstates a localised mode's participation ratio.", "columns": ["per cent of the modes", "their mean diffusivity in mm²/s", "per cent of the conductivity at 300 K", "their mean participation ratio at Γ", "per cent of the infrared intensity at Γ, by the Born charges of every cell"], "by_wavenumber_per_cm": {"0 to 100": [7.9, 0.621, 23.2, 0.41, 0.1], "100 to 200": [11.4, 0.449, 23.3, 0.37, 0.2], "200 to 300": [8.6, 0.417, 15.2, 0.36, 0.7], "300 to 400": [8.3, 0.385, 12.1, 0.38, 1.8], "400 to 500": [7.6, 0.32, 8.0, 0.39, 2.8], "500 to 600": [7.2, 0.254, 5.0, 0.39, 3.0], "600 to 700": [10.3, 0.233, 5.3, 0.27, 4.9], "700 to 800": [6.6, 0.282, 3.4, 0.32, 4.8], "800 to 900": [4.2, 0.267, 1.6, 0.27, 3.6], "900 to 1000": [3.4, 0.191, 0.7, 0.22, 4.5], "1000 to 1100": [4.1, 0.184, 0.6, 0.19, 7.3], "1100 to 1200": [3.2, 0.145, 0.3, 0.16, 8.6], "1200 to 1300": [3.9, 0.194, 0.3, 0.15, 18.2], "1300 to 1400": [5.5, 0.309, 0.5, 0.2, 20.6], "1400 to 1500": [5.1, 0.381, 0.4, 0.21, 14.0], "1500 to 1600": [2.2, 0.31, 0.1, 0.14, 3.9], "1600 to 1700": [0.4, 0.116, 0.0, 0.03, 1.0]}}, "dielectric_response": {"method": "Perturbation theory in r²SCAN+rVV10 by our DFT code, on a shifted 2×2×2 mesh, with the ions' part from the harmonic modes at Γ. One soft mode can dominate that part in a cell, so these are medians over every cell.", "known_error": "These weren't themselves checked against measurements. In 356 oxide cells both constants were a median 2% above those of a method in VASP, whose static constant erred by about 25% against measured oxides. That one was 1.6 to 1.8 times too high for five of nine films with much La or Zr, and only 0.4 to 0.6 of the four highest measured constants, those of Nb₂O₅, SrTa₂O₆, LaLuO₃ and a bismuth borate.", "electronic_dielectric_constant": 2.19, "static_dielectric_constant": 3.91, "mean_born_charges_e": {"Al": 2.69, "B": 2.26, "O": -1.57, "Si": 3.23}}, "run_times": ["r²SCAN+rVV10 relaxation, perturbation theory with a field and Allen–Feldman sums in our DFT code, 6 runs (98 to 101 atoms): 319 to 521 s each on 16 vCPUs (AMD EPYC)."]}